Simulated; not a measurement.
{"formula": "KMn(HCO2)3", "space_group": "C2/c", "property": "refractive index and optical absorption", "method": {"name": "r²SCAN+U by independent particles, moved to HSE06's gap, without excitons, local fields, phonons or spin–orbit coupling", "program": "dft", "known_error": "We have no test on magnets, and in our tests on 54 other crystals with direct gaps over 1.2 eV, it missed the refractive index measured below the gap by 3% on average."}, "notes": ["In a magnet one shift for all transitions is crude, and those within an ion's own shell, which colour many such crystals, are missing.", "The onsets share the error of HSE06's gap. We have no test on such salts of divalent manganese, and in our tests on ten ionic halides without moments, to which it gave 4 to 6 eV, HSE06 was 1.1 to 2.6 eV narrower than the measured band gap.", "Coordinates of k are in the reciprocal axes of the conventional cell.", "The remaining notes are on the crystal's structure and ground state.", "In our tests on oxides of divalent Mn or Ni, the gap in r²SCAN with a U was mostly too narrow, by up to 1.8 eV.", "r²SCAN+U can choose the wrong magnetic order, or give one to a crystal that really has none."], "values": {"refractive_index_at_long_wavelengths": 1.56, "electronic_permittivity": 2.44, "refractive_index_at_589_nm": 1.58, "refractive_index_at_589_nm_by_polarisation": {"at 33° from a": 1.51, "at 37° from c": 1.6, "along b": 1.62}, "birefringence_at_long_wavelengths": 0.1, "birefringence_at_589_nm": 0.106, "abbe_number": 48, "onset_of_direct_absorption_at_1_per_μm_eV": 5.14, "onset_above_band_gap_eV": 0.04, "onset_of_direct_absorption_at_10_per_μm_eV": 5.41, "direct_absorption_at_589_nm_per_μm": 0, "efficiency_of_an_ideal_solar_cell_0.5_μm_thick_by_direct_absorption_percent": 0.0}, "structure": {"cell": {"a": 10.818, "b": 9.128, "c": 7.005, "beta": 93.98}, "sites": [["K", "4e", 0, 0.0985, 0.25], ["Mn", "4c", 0.25, 0.25, 0], ["H", "4e", 0, 0.624, 0.25], ["H", "8f", 0.1212, 0.4397, 0.4869], ["C", "4e", 0, 0.7452, 0.25], ["C", "8f", 0.1807, 0.4367, 0.3648], ["O", "8f", 0.0627, 0.1911, 0.8828], ["O", "8f", 0.1661, 0.3292, 0.254], ["O", "8f", 0.2449, 0.0409, 0.1508]], "relaxed_in": "r²SCAN+U (U = 1.7 eV on Mn)", "starting_structure": "a calculated one from the Open Quantum Materials Database"}, "ground_state": {"method": "r²SCAN+U", "program": "dft", "energy_above_hull_meV_per_atom": 114, "magnetic_order": "antiferromagnetic"}, "notes_on_the_results": {"notes": ["Every transition is moved up by 1.22 eV, which makes the least direct gap 5.13 eV, as in HSE06. The band gap in HSE06 is 5.10 eV, and without phonons nothing is absorbed between the two.", "The transition across r²SCAN+U's least direct gap, at a point near k = (0, 0.36, 0.44), is weak: its Kane energy 2|p|²/m is 0.03 eV, as a mean over polarisations. No transition at that point up to 3.0 eV higher has a mean Kane energy of 1 eV.", "Some polarisation reaches 1 per μm at 5.13 eV, and at 5.37 eV all of them do, a spread of 0.23 eV. The first polarisation lies at 23° from c and the last at 46° from a, 71° apart.", "Up to 12 eV, the mean ε₂, smoothed by 0.1 eV, has peaks of 0.57 at 5.5 eV, 2.5 at 8.2 eV, 1.5 at 9.4 eV and 1.9 at 11.4 eV."]}, "run_times": {"this_property": ["HSE06 single point with band energies (28 atoms, 18 k-points, bands at 6 k-points, spin-polarised): 33 s on 16 vCPUs (AMD EPYC).", "r²SCAN+U single point with independent-particle optics (28 atoms, 120 k-points, 60-point k-mesh for the optics, 163 bands, k·p interpolation between the k-points, spin-polarised): 69 s on 16 vCPUs (Intel Xeon).", "r²SCAN+U single point with independent-particle optics (28 atoms, 120 k-points, 1 k-point for the optics, 56 empty bands, spin-polarised): 68 s on 16 vCPUs (Intel Xeon).", "Together these used 45 vCPU-minutes."]}}